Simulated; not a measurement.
{"formula": "Sm(HCO2)3", "space_group": "R3m", "property": "lattice thermal conductivity", "of": {"temperature_K": 600}, "method": {"name": "the phonons' Boltzmann equation with three-phonon, four-phonon and isotope scattering, and wave-like tunnelling between branches, on forces from r²SCAN", "program": "Our DFT code, phono3py 4.13 and FourPhonon 1.3, with our own scripts for the force constants", "known_error": "In our tests near 300 K, some in PBEsol, crystals that were too anharmonic for this method or had imaginary modes came out at 0.3 to 4 times the measured value."}, "notes": ["An element's sites are numbered in the order in which the structure lists them.", "Wavevectors q are in the reciprocal axes of the conventional cell. After ≡ comes the shortest equivalent one.", "Our tests of these vibrations against measurement had no crystal with a partly filled 4f shell in the core.", "The remaining notes are on the crystal's structure and ground state.", "Sm is calculated as trivalent, with its 4f electrons held in the core, so their moment and levels are left out. Its PAW file is pslibrary's, regenerated with an added f projector that was set by agreement with VASP.", "Sm's empty 4f level may really lie below the conduction band, and narrow the gap.", "The gap in r²SCAN is usually too narrow, unless a real 4f level lies inside it."], "caution": "Some of these results are doubtful; see the notes after them.", "structure": {"cell": {"a": 10.493, "c": 4.029}, "sites": [["Sm", "3a", 0, 0, 0], ["H", "9b", 0.1614, 0.8386, 0.469], ["C", "9b", 0.18, 0.82, 0.2101], ["O", "9b", 0.1329, 0.8671, 0.9834], ["O", "9b", 0.2489, 0.7511, 0.162]], "relaxed_in": "r²SCAN", "starting_structure": "a measured one from the Crystallography Open Database"}, "values": {"conductivity_W_per_m_K": null}, "ground_state": {"method": "r²SCAN", "program": "our DFT code", "energy_above_hull_meV_per_atom": 125, "magnetic_order_without_4f_moments": "none"}, "notes_on_the_results": {"notes": ["The conductivity isn't settled, since the calculation gives its phonons a mean width of 60.9% of their frequencies, counting none as over 100%, which is too wide for the method, whose limit is 8%. That width may be the method's error, since the crystal has stiff bonds, with phonons up to 3050 cm⁻¹, and where such bonds swing, as in a molecular ion, this method can overstate four-phonon scattering. Without four-phonon scattering, whose calculated rates are unsure once they are so high, the mean width would be 3.4%. The fitted force constants give no imaginary phonon.", "The solution itself came to 1.48 W/(m K), as a mean over directions. That and the figures below may be far off, and count as no values. In our tests, crystals that were too anharmonic mostly came out at 0.4 to 0.9 times their measured conductivities, but CuI at 4 times. The force constants were fitted to the forces in 108 randomly displaced supercells, with Born charges found by perturbation theory in our DFT code with r²SCAN.", "By direction, the solution came to 1.07 W/(m K) in the plane of a and b, and 2.28 along c.", "The heat capacity is 3.03 MJ/(m³ K). In displacements as large as classical thermal motion's, the cubic forces are 19% of the harmonic ones. The strongest bonds set that figure, which says little of a loosely held atom. Over all the modes, most of which carry little heat, the phonons' widths are on average 60.9% of their frequencies, and would be 3.4% without four-phonon scattering. Four-phonon collisions make 59% of the scattering of those that carry the heat.", "Half of the heat is carried by phonons below 45 cm⁻¹, and nine tenths below 102, in a spectrum that reaches 3050 and whose widest gap runs from 1693 to 3047. Half is carried by free paths of over 6.2 nm, in modes that hold 0.28% of the heat capacity. Half is carried by phonons that are faster than 3.1 km/s, and half by those that live longer than 1.4 ps. These medians follow whichever modes still carry the heat, so more scattering can raise them. Those figures are of the mean over directions. In the worst one, half of the heat is carried by modes that hold 0.14% of the heat capacity, and the carriers' velocities have a median component that way of 2.4 km/s, and their lifetimes a median of 1.7 ps. In the best, those are 0.21%, 2.6 km/s and 1.4 ps.", "By frequency, 29% of the heat is carried below 40 cm⁻¹, and from there, in steps of 20 cm⁻¹, the shares are 34, 16, 10, 3, 2 and 1%, with 5% above 160. By branch, counted from the lowest at each wavevector, the first 6 carry 26, 35, 30, 3, 0 and 0%, and the other 33 together 5%.", "These are the 8 modes with the largest shares of the heat on this mesh of 825 wavevectors, each with its number of equivalent wavevectors, its frequency, speed and lifetime, and their joint share: branch 3 at q = (1/5, 0, 0), ×6, 45 cm⁻¹, 5.8 km/s, 2.4 ps, 8.7%; branch 2 at q = (1/5, 0, 0), ×6, 23 cm⁻¹, 3.1 km/s, 8.0 ps, 8.6%; branch 1 at q = (1/5, 0, 0), ×6, 21 cm⁻¹, 3.1 km/s, 4.3 ps, 4.7%; branch 3 at q = (0, 0, 1/11), ×2, 45 cm⁻¹, 5.8 km/s, 3.2 ps, 4.6%; branch 3 at q = (0, 1/5, 1/11), ×6, 63 cm⁻¹, 5.5 km/s, 1.4 ps, 4.3%; branch 3 at q = (1/5, 0, 1/11), ×6, 59 cm⁻¹, 5.1 km/s, 1.4 ps, 3.8%; branch 2 at q = (0, 1/5, 1/11), ×6, 35 cm⁻¹, 3.3 km/s, 2.9 ps, 3.2%; branch 1 at q = (0, 0, 1/11), ×2, 23 cm⁻¹, 3.0 km/s, 6.5 ps, 2.6%. The modes nearest Γ also stand for the longer waves that the mesh misses, so their shares, and those of the lowest frequencies, depend on the mesh. The four-phonon rates are sampled at random, so the lifetime and share of a mode that is scattered mostly that way can be far off.", "It would be 68% higher without four-phonon scattering, the same with one isotope of each element, and the same by relaxation times. Tunnelling between modes gives 75% of it, or 1.1 W/(m K), which is left out of the shares of the heat above. Our own correction for the longest sound waves, which phono3py's mesh samples poorly, gives 5% of the conductivity. In grains of 100 nm, whose walls scatter every phonon, it is 1.44 W/(m K), or 97% as much. That includes 1.1 W/(m K) of tunnelling, which was calculated again with the walls' scattering added to the modes' widths. Of the heat in those grains, tunnelling aside, half is carried below 50 cm⁻¹ and nine tenths below 107, and the lowest three branches carry 90%. With tunnelling, the conductivity within such a grain is 1.04 W/(m K) along a, 1.04 along b and 2.24 along c. Tunnelling isn't calculated again for the mean values without four-phonon scattering and with one isotope of each element, but is held at 1.1 W/(m K).", "By the fitted force constants, the lowest optical mode at Γ is 136 cm⁻¹, moving the atoms mostly perpendicular to c, with 91% of its kinetic energy on O (73% on O1 and 17% on O2); and the lowest mode of the waves that double the cell, at q = (0, 1/2, 1) ≡ (1/2, 1/2, 0), is 64 cm⁻¹, with 72% of its kinetic energy on Sm and 22% on O (12% on O2 and 10% on O1). A mode can be low because its atoms are heavy, so these shares needn't show which atom is held most loosely.", "At 600 K its phonons are strongly damped. Heat then also shifts their frequencies, which is left out, and can change the value by a third or more. The widths and the four-phonon share may be too high, and the conductivity too low, since the crystal has stiff bonds, with phonons up to 3050 cm⁻¹, and where such bonds swing, as in a molecular ion, this method can overstate four-phonon scattering. The 4f levels of Sm, which scatter phonons and hold heat in a real crystal, are left out. Hydrogen's zero-point motion is large, and its effect on the force constants is left out. In our test, r²SCAN gave LiH 1.5 times its measured conductivity, and NaH 3 times a pressed pellet's.", "A separate calculation of its harmonic spectrum, by frozen waves, found no imaginary mode at its own wavevectors."]}, "run_times": {"this_property": ["Drawing of randomly displaced supercells: 2 s on 4 vCPUs (AMD EPYC).", "Our DFT code, r²SCAN single point, 78 runs: from 6 s (39 atoms, 2×2×2 k-mesh) to 21 s (65 atoms, 6 k-points) on 4 vCPUs, summing to 15 min.", "Our DFT code, r²SCAN single point, 34 runs (65 atoms): from 4 s (2×2×2 k-mesh) to 11 s (9 k-points) on 16 vCPUs (AMD EPYC), summing to 4.7 min.", "Our DFT code, r²SCAN DFPT permittivity and Born charges with their ground state (13 atoms, 112 k-points): 33 s on 16 vCPUs (AMD EPYC).", "phono3py and FourPhonon, phonon Boltzmann transport with three-phonon scattering and randomly sampled four-phonon processes, after a fit of force constants to given forces (13 atoms, 825 three-phonon q-points): 3.2 min on 16 vCPUs (AMD EPYC).", "Together these used 3.2 vCPU-hours."]}}